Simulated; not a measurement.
{"formula": "CaMg3SiN4", "space_group": "I4_1/a", "property": "point defect", "of": {"defect": "P on Si's site"}, "method": {"name": "HSE06 supercell at one k-point, with the atoms held where r²SCAN left them after a search in PBEsol, and corrected for its size", "program": "VASP 6.6.1, with our DFT code for the band gap and the permittivities, and pydefect 0.10.1 for the correction"}, "notes": ["Charges from +1 to −1 were calculated, in a supercell of 72 atoms whose images lie 10.5 Å apart. There, at one mean-value k-point, away from Γ, VASP relaxed eleven defect structures with PBEsol, and then, with r²SCAN, the best at each charge that the defect held. A relaxation stops, often at its first step in the second functional, once it is predicted to gain under 4 meV more in the first or 8 meV in the second, and that gain is counted. One that runs out of steps may have up to 50 meV left. The size correction (after Kumagai and Oba) uses a static permittivity of 12.6 to 15.0 by axis.", "Only the nearest neighbours are listed, so longer bonds may be left out.", "The remaining notes are on the crystal's structure and ground state.", "The gap in r²SCAN is typically 20 to 30% too narrow, by our tests."], "caution": "Some of these results are doubtful; see the notes after them.", "structure": {"origin_choice": 2, "cell": {"a": 11.376, "c": 13.413}, "sites": [["Ca", "16f", 0.2255, 0.0148, 0.4037], ["Mg", "16f", 0.0067, 0.3841, 0.3221], ["Mg", "16f", 0.0155, 0.0886, 0.0605], ["Mg", "16f", 0.0294, 0.094, 0.5612], ["Si", "16f", 0.0399, 0.0693, 0.8032], ["N", "16f", 0.0398, 0.3992, 0.9137], ["N", "16f", 0.0539, 0.4289, 0.699], ["N", "16f", 0.0877, 0.4226, 0.1843], ["N", "16f", 0.0992, 0.42, 0.4537]], "relaxed_in": "r²SCAN", "starting_structure": "a measured one from the Crystallography Open Database"}, "values": {"host_band_gap_eV": 3.7, "stable_charges": [1, 0, -1], "transition_levels": [{"charges": "+1/0", "above_valence_band_eV": 3.5, "below_conduction_band_eV": 0.2}, {"charges": "0/-1", "above_valence_band_eV": 3.67, "below_conduction_band_eV": 0.04}]}, "ground_state": {"method": "r²SCAN", "program": "our DFT code", "energy_above_hull_meV_per_atom": 0, "magnetic_order": "none"}, "notes_on_the_results": {"notes": ["VASP then ran HSE06 on three of the defect's structures and on the perfect cell, with the atoms held. Those are the states that were stable in r²SCAN or might become so, and the hybrid hasn't tested any other charge. The valence-band top is the perfect cell's highest level, moved by r²SCAN's step from its k-point to the true top, and the gap of 3.7 eV is HSE06's by our DFT code.", "As the Fermi level rises through the gap, the defect's charge goes from +1 to 0, then −1. (+1/0) lies 3.50 eV above the valence-band top and 0.20 eV below the conduction-band bottom. (0/−1) lies 3.67 eV above the valence-band top and 0.04 eV below the conduction-band bottom.", "Counting from the valence-band top, the study from r²SCAN's energies, in the same gap, has (+1/0) at 3.50 eV.", "At a charge of +1, it has 4 N at 1.67 Å, where Si had 4 N at 1.76 Å. At a charge of 0, with one unpaired electron and 66% of the atoms' spin on four N and two Mg, it has 4 N at 1.66 Å, where Si had 4 N at 1.76 Å. At a charge of −1, it has 4 N at 1.65 to 1.68 Å, where Si had 4 N at 1.76 Å.", "The charge 0 is stable by only 0.08 eV, which is within this method's error, so it may not be stable at all. The level (0/−1) lies so near the conduction-band bottom that the charge −1 may not be stable. HSE06 often makes so wide a gap too narrow, by a few tenths of an eV or, in the widest, by over 2 eV, so levels may lie further from one edge or both than is given, and one just inside the true gap may be missed."], "on_the_method": {"known_error": "Twenty donors' levels were 0.13 eV from measured ones on average, but the eight deeper than 0.1 eV were 0.3 off and the worst 1.2."}}, "run_times": {"this_property": ["Our DFT code, r²SCAN single point (72 atoms, 16 k-points): 9 s on 16 vCPUs (AMD EPYC).", "Our DFT code, HSE06 single point with band energies (72 atoms, 2×2×2 k-mesh, bands at 1 k-point): 2.9 min on 32 vCPUs (AMD EPYC).", "Our DFT code, r²SCAN single point with band energies (72 atoms, 3×3×3 k-mesh, bands at 4 k-points): 15 s on 16 vCPUs (AMD EPYC).", "Our DFT code, r²SCAN DFPT Γ-point phonons, permittivity and Born charges with their ground state (72 atoms, 16 k-points, further k-points of its own for the field's response): 6.1 min on 16 vCPUs (AMD EPYC).", "pydefect, finite-size charge corrections, 12 runs: 2 s each on 4 vCPUs, summing to 24 s.", "Its runs, timed or not, include those on the perfect crystal, and the semilocal search for the defect's structures."]}}